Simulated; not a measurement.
{"formula": "CeAu4Si2", "space_group": "Cmmm", "property": "surface energy and work function", "of": {"face": "(1 1 0)", "termination": "half a plane of Ce, with Au at 0.73 Å beneath it as cut"}, "method": {"name": "r²SCAN on a slab", "program": "dft", "known_error": "In our r²SCAN tests on four faces of Fe and Ni, work functions were 0.25 to 1.0 eV too low, and Fe's mean surface energy matched measurement; other magnets' are untested."}, "notes": ["The slab was started in the crystal's magnetic order, and no other was tried at the face.", "Its f electrons can settle in other orbitals than the crystal's, which isn't checked directly. In our tests that moved a metal's surface energy by about 0.1 J/m², and made an oxide's far too high.", "The surface stress is rough: in our test on one face of a metal, it went from 0.8 to 1.9 N/m with the mesh and the thickness.", "The moments are sizes, for each element's outermost atoms, however deep those lie. Each is within a sphere whose radius is about 0.4 of its atom's shortest bond, so a change in that bond at the face changes the value by that alone.", "The cut leaves half of one plane on each side, and a face that ends in a whole plane can have very different values.", "The cut breaks 19.0 Au–Au (3.01 to 3.10 Å), 12.7 Ce–Au (3.24 Å), 12.7 Ce–Si (3.32 Å) and 6.3 Au–Si (2.49 Å) bonds per nm², for the two new faces together.", "The slab is bare and stoichiometric. A learned potential (PET-OMat) chose its cut and starting positions, from which r²SCAN relaxed it. A reconstruction may have been missed, and no other thickness was tried.", "The values leave out spin–orbit coupling.", "The remaining notes are on the crystal's structure and ground state.", "r²SCAN leaves the 4f electron of trivalent Ce at the Fermi level, which can make an insulator a metal. A partly filled 4f shell has several states in r²SCAN, and a calculation can end in one that is up to 0.1 eV per atom above the lowest.", "r²SCAN can give a metal moments that are too large, or that the real one lacks, and can choose the wrong order."], "caution": "Some of these results are doubtful; see the notes after them.", "values": {"surface_energy_J_per_m2": 1.15, "work_function_eV": 3.33, "tensile_surface_stress_averaged_over_directions_N_per_m": 1.5, "outer_atoms_move_out_from_slab_middle_A": {"Ce": -0.24}, "moment_within_spheres_of_topmost_atoms_μB": {"Ce": 1.08}, "their_moment_within_spheres_in_the_crystal_μB": {"Ce": 0.98}}, "structure": {"cell": {"a": 4.385, "b": 13.661, "c": 4.396}, "sites": [["Ce", "2a", 0, 0, 0], ["Au", "4i", 0, 0.3253, 0], ["Au", "4j", 0, 0.1742, 0.5], ["Si", "4j", 0, 0.413, 0.5]], "relaxed_in": "r²SCAN", "starting_structure": "a calculated one from the Materials Project", "slab": {"atoms": 42, "thickness_A": 12.5, "surface_cell": {"a": 7.17, "b": 8.79, "gamma": 90.0}}}, "ground_state": {"method": "r²SCAN", "program": "dft", "energy_above_hull_meV_per_atom": 0, "magnetic_order": "ferromagnetic", "kind_of_order_is_decided_in_this_method": false}, "notes_on_the_results": {"notes": ["Those differ slightly, which adds to the error of any difference between the runs, and can by itself fail a check.", "Relaxing moves Au atoms by up to 1.1 Å, so the values are of a face that has rearranged, and may no longer end as it was cut.", "Another cut of this face gives 1.2 J/m², as the mean of its two sides.", "The remaining notes are on the crystal's structure and ground state.", "The magnetic order is undecided, since the lowest states are too close to rank with confidence."]}, "run_times": {"this_property": ["The learned potential PET-OMat, first guess at the structure, which DFT may not use (7 atoms): 9 s on 4 vCPUs (AMD EPYC).", "The learned potential PET-OMat, screening and relaxations of candidate slabs, 3 runs (at most 96 atoms): from 55 s (1 face) to 5.2 min (13 faces) on 16 vCPUs (AMD EPYC), summing to 7.1 min.", "r²SCAN relaxation in a fixed cell, 2 runs (81 k-points, spin-polarised, cell with vacuum): 2.5 min (14 atoms, 5 steps) and 15 min (21 atoms, 6 steps) on 16 vCPUs (AMD EPYC).", "r²SCAN relaxation in a fixed cell, 3 runs (spin-polarised, cell with vacuum): from 45 min (21 atoms, 54 k-points, 6 steps) to 3.7 h (42 atoms, 30 k-points, 13 steps) on 32 vCPUs, summing to 6.0 h.", "r²SCAN single point, 3 runs (spin-polarised, cell with vacuum): from 1.7 min (14 atoms, 169 k-points) to 23 min (42 atoms, 52 k-points) on 16 vCPUs (AMD EPYC), summing to 44 min.", "r²SCAN single point, 2 runs (spin-polarised, cell with vacuum): 9.9 min (42 atoms, 56 k-points) and 18 min (21 atoms, 104 k-points) on 32 vCPUs (AMD EPYC).", "r²SCAN single point, 5 runs (spin-polarised): from 38 s (7 atoms, 1,690 k-points) to 84 s (14 atoms, 896 k-points) on 16 vCPUs (AMD EPYC), summing to 4.4 min.", "r²SCAN relaxation in a fixed cell, with its SCF unconverged, 3 runs (spin-polarised, cell with vacuum): from 15 min (42 atoms, 27 k-points) to 29 min (42 atoms, 30 k-points) on 16 vCPUs (AMD EPYC), summing to 71 min.", "r²SCAN single point, with its SCF unconverged (21 atoms, 104 k-points, spin-polarised, cell with vacuum): 20 min on 16 vCPUs (AMD EPYC).", "Together these used 250 vCPU-hours.", "These runs were for 5 cuts of its faces together."]}}